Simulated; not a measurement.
{"formula": "HfSiO4", "space_group": "I4_1/amd", "property": "core-level binding energy in X-ray photoemission", "of": {"line": "O 1s"}, "method": {"name": "HSE06 without the valence electrons' spin–orbit coupling, with a core electron taken out of one atom in a supercell of 48 atoms, and the valence electrons relaxed (ΔSCF)", "program": "dft", "known_error": "In our tests without moments, this calculation in HSE06 missed 25 measured lines of B to Ti by 0.45 eV on average, mostly on the low side."}, "notes": ["The hole leaves the supercell charged. The DFT code adds 0.70 eV for its periodic images, with the electrons' permittivity of 3.6 to 3.8 that it gives in r²SCAN.", "Counted from the valence band's top, an energy tells as much of that top as of the atom's charge, and a spectrum that is counted from the Fermi level would lie higher.", "The energies are the calculation's own, with no measured line to set their scale. In the supercell, the DFT code's search for a lower state of the electrons was off. Satellites, vibrations and surfaces are left out.", "The remaining notes are on the crystal's structure and ground state.", "The gap in r²SCAN is typically 20 to 30% too narrow, by our tests."], "values": {"binding_energy_from_the_valence_band_top_eV": 527.12, "counted_from": "the valence band's top"}, "structure": {"origin_choice": 2, "cell": {"a": 6.582, "c": 5.971}, "sites": [["Hf", "4a", 0, 0.75, 0.125], ["Si", "4b", 0, 0.25, 0.375], ["O", "16h", 0, 0.0654, 0.1949]], "relaxed_in": "r²SCAN", "starting_structure": "a measured one from the Crystallography Open Database"}, "ground_state": {"method": "r²SCAN", "program": "dft", "energy_above_hull_meV_per_atom": 0, "magnetic_order": "none"}, "notes_on_the_results": {"notes": ["The same calculation in plain r²SCAN gives 528.60 eV. Part of that difference is the core's own, and alike in all of the element's crystals."]}, "run_times": {"this_property": ["HSE06 single point (12 atoms, 32 k-points): 12 s on 16 vCPUs (AMD EPYC).", "r²SCAN DFPT permittivity and Born charges with their ground state (12 atoms, 4×4×4 k-mesh, 4×4×4 k-mesh for the density and further k-points of its own for the field's response): 12 s on 4 vCPUs (AMD EPYC).", "pydefect, image-charge correction: 3 s on 4 vCPUs (Intel Xeon).", "HSE06 ΔSCF core-level binding energy from a ground state and a spin-polarised core-hole run (48 atoms, 2×2×2 k-mesh): 8.0 min on 16 vCPUs (AMD EPYC).", "r²SCAN single point (12 atoms, 32 k-points): 5 s on 4 vCPUs (AMD EPYC).", "r²SCAN ΔSCF core-level binding energy from a ground state and a spin-polarised core-hole run (48 atoms, 2×2×2 k-mesh): 24 s on 16 vCPUs (AMD EPYC).", "Together these used 2.3 vCPU-hours."]}}